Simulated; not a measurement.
{"material": "amorphous Hf₄₉La₂₁Zr₁₇Al₁₃ oxynitride with 6% N", "family": "amorphous high-κ oxides", "design": {"base": "Hf", "second": "Zr", "second_percent": 17, "third": "Al", "third_percent": 13, "fourth": "La", "fourth_percent": 21, "nitrogen": 6}, "nominal_atomic_percent": {"Al": 4.68, "Hf": 17.65, "La": 7.56, "N": 3.84, "O": 60.15, "Zr": 6.12}, "method": "One cell of this glass, which learned potentials quenched from the melt and DFT then relaxed. One cell's values scatter about the glass's. Springs kept the hot anions from pairing. So fast a quench leaves more disorder than a real glass has, and the composition may really crystallise or unmix. VASP then calculated the cells in r²SCAN+rVV10 at one k-point, without spin. A cell counts as relaxed if no force is over 0.15 eV/Å. A learned potential proposes how the ions follow a strain or a field, and directions in which it slides are pinned. That can leave one cell's modulus a fifth too high. The moduli are Voigt's averages, an upper bound. Neighbours are counted within 1.32 times the cation's usual distance to its three nearest anions, and their means are over the cations. The mean bond length averages each kind of bond's median. The formation energy is from the elements' crystals and molecules, whose runs had their own cutoff and k-meshes, with no correction. The electrons' responses are plain r²SCAN's. The spectrum is of independent electrons on a finer mesh, with the empty bands raised by HSE06's shift. Tauc's line is fitted where α is 30,000 to 200,000 per cm, and no gap is given where it ends well below the cells' lowest transitions. The index is at 633 nm, from ε∞ in a finite field, with that spectrum's dispersion.", "check_against_measurements": {"summary": "Against measurements on dense films and bulk glasses of oxides and oxynitrides, this method's mean error, and its root-mean-square error in a change, were: density 1% low and 5% (45 cases); Young's modulus 18% low and 21% (29 cases); index 1% high and 3% (34 cases); dielectric constant κ 3% low and 37% (76 cases); Tauc gap 13% low and 23% (31 cases, and 1 with no value). Over amorphous materials of all sorts, they were 1% high and 2% for 50 bond lengths, and 1% high and 13% for 53 coordination numbers. No formation energy or thermal conductivity was compared.", "properties": {"density": {"bar": "met", "least_change_taken_as_resolved": "12%"}, "Young's modulus": {"bar": "missed, with an error in a change of 21% (23% among films), against a bar of 11% and 64% for predicting no change", "least_change_taken_as_resolved": "26%"}, "refractive index": {"bar": "missed, with an error in a change of 4.1% among films, against a bar of 3.5% and 19% for predicting no change", "least_change_taken_as_resolved": "7%"}, "dielectric constant κ": {"bar": "missed, with an error in a change of 37% (45% among films), against a bar of 15% and 90% for predicting no change", "least_change_taken_as_resolved": "57%"}, "Tauc gap": {"bar": "missed, with an error in a change of 23%, against a bar of 9% and 39% for predicting no change", "least_change_taken_as_resolved": "26%"}, "mean bond length": {"bar": "missed, with an error in a change of 2.7% among films, against a bar of 2% and 22% for predicting no change", "least_change_taken_as_resolved": "4%"}, "mean coordination number": {"bar": "missed, with an error in a change of 13% (15% among films), against a bar of 10% and 69% for predicting no change", "least_change_taken_as_resolved": "17%"}}}, "atoms_in_the_cell": {"Al": 5, "Hf": 18, "La": 7, "N": 4, "O": 60, "Zr": 6}, "density_g_per_cm3": 7.525, "youngs_modulus_gpa": 127.388, "mean_coordination": 6.25, "mean_bond_length_angstrom": 2.186, "formation_energy_ev_per_atom": -3.547, "static_dielectric_constant": 20.214, "refractive_index": 2.106, "tauc_gap_ev": 4.555, "bulk_modulus_gpa": 115.79, "shear_modulus_gpa": 48.376, "electronic_dielectric_constant": 4.289, "hse06_gap_between_levels_at_gamma_ev": 4.632, "failures": [], "structure_from_the_learned_potential": {"cubic_cell_side_angstrom": 10.912, "positions_angstrom": {"Al": [[6.045, 4.165, 6.473], [8.269, 4.861, 4.064], [5.8, 1.54, 5.022], [5.972, 4.152, 9.111], [8.751, 4.351, 7.348]], "Hf": [[6.758, 1.355, 8.628], [9.153, 1.705, 3.457], [1.181, 0.736, 10.682], [0.82, 10.269, 4.415], [6.5, 10.41, 3.246], [0.943, 4.195, 7.891], [5.899, 7.294, 2.472], [8.568, 10.304, 6.045], [3.516, 5.264, 4.42], [0.372, 6.387, 5.276], [3.647, 9.841, 0.578], [9.652, 7.369, 7.714], [0.4, 8.002, 10.68], [5.421, 6.871, 10.45], [3.904, 9.187, 5.197], [0.972, 9.46, 7.814], [9.25, 3.104, 10.319], [0.085, 4.809, 1.992]], "La": [[9.259, 7.946, 2.949], [3.193, 6.807, 7.682], [1.125, 3.072, 4.703], [8.65, 10.384, 0.231], [3.348, 1.285, 7.917], [6.432, 2.94, 1.361], [6.884, 7.138, 5.787]], "N": [[9.959, 3.259, 8.414], [1.378, 2.477, 6.98], [9.575, 4.713, 0.608], [10.615, 10.311, 6.207]], "O": [[10.397, 5.048, 6.64], [7.208, 8.952, 2.022], [2.02, 5.089, 6.148], [1.79, 8.224, 9.18], [4.473, 8.2, 9.273], [9.252, 7.932, 0.483], [2.619, 9.39, 3.575], [9.923, 1.973, 5.335], [0.758, 0.377, 8.645], [7.863, 9.243, 4.5], [5.458, 8.546, 3.982], [7.802, 0.75, 2.157], [3.275, 3.36, 3.814], [8.32, 5.914, 8.146], [7.189, 3.353, 7.819], [7.386, 4.368, 10.187], [10.176, 10.751, 3.313], [10.13, 8.964, 8.814], [7.7, 1.802, 10.44], [10.429, 6.477, 9.472], [9.374, 7.251, 5.667], [6.771, 10.466, 9.754], [10.645, 2.888, 2.784], [6.809, 6.305, 0.959], [4.823, 0.076, 4.713], [2.05, 2.417, 9.77], [3.118, 10.773, 9.841], [1.51, 5.608, 3.637], [0.723, 7.506, 6.951], [3.013, 7.271, 5.099], [4.819, 4.951, 10.398], [2.375, 5.025, 9.026], [5.135, 2.54, 9.237], [5.234, 2.614, 6.219], [0.131, 9.951, 0.201], [7.012, 7.598, 9.555], [4.854, 8.149, 0.949], [10.333, 1.609, 0.153], [2.397, 0.442, 1.379], [7.392, 6.35, 3.584], [2.248, 8.445, 0.955], [0.434, 6.9, 1.626], [5.433, 5.252, 7.818], [7.956, 3.389, 3.193], [5.285, 5.27, 5.245], [5.515, 0.112, 7.605], [1.79, 4.423, 1.076], [2.549, 9.94, 6.548], [8.444, 0.763, 7.591], [5.047, 8.331, 6.702], [7.449, 0.823, 4.851], [9.917, 5.466, 3.772], [0.485, 8.146, 4.053], [1.968, 0.994, 4.128], [7.772, 4.612, 5.771], [4.108, 2.666, 1.198], [4.016, 6.359, 2.759], [7.844, 8.826, 7.269], [4.889, 10.767, 1.918], [5.584, 1.974, 3.325]], "Zr": [[6.054, 9.159, 8.408], [2.125, 7.531, 2.772], [3.084, 3.826, 10.713], [10.497, 1.467, 7.297], [8.535, 6.191, 10.433], [3.619, 1.447, 2.813]]}}, "structure_relaxed_by_dft": {"cubic_cell_side_angstrom": 10.909, "positions_angstrom": {"Al": [[6.044, 4.169, 6.466], [8.264, 4.861, 4.042], [5.782, 1.533, 5.035], [5.978, 4.161, 9.108], [8.758, 4.355, 7.315]], "Hf": [[6.753, 1.36, 8.628], [9.148, 1.695, 3.466], [1.178, 0.734, 10.688], [0.839, 10.239, 4.449], [6.493, 10.42, 3.241], [0.944, 4.207, 7.881], [5.902, 7.309, 2.465], [8.57, 10.327, 6.025], [3.508, 5.257, 4.423], [0.362, 6.388, 5.283], [3.653, 9.822, 0.566], [9.618, 7.436, 7.718], [0.406, 8.003, 10.686], [5.445, 6.871, 10.433], [3.905, 9.17, 5.183], [0.987, 9.459, 7.83], [9.238, 3.105, 10.312], [0.09, 4.817, 1.993]], "La": [[9.26, 7.959, 2.968], [3.196, 6.805, 7.676], [1.12, 3.066, 4.712], [8.642, 10.353, 0.219], [3.343, 1.291, 7.933], [6.417, 2.884, 1.357], [6.885, 7.135, 5.785]], "N": [[9.957, 3.274, 8.411], [1.367, 2.472, 6.994], [9.606, 4.724, 0.578], [10.611, 10.287, 6.242]], "O": [[10.402, 4.97, 6.564], [7.203, 8.957, 2.013], [2.028, 5.084, 6.156], [1.801, 8.208, 9.185], [4.477, 8.21, 9.279], [9.254, 7.929, 0.487], [2.638, 9.378, 3.557], [9.902, 1.931, 5.353], [0.775, 0.38, 8.654], [7.843, 9.239, 4.506], [5.453, 8.539, 3.984], [7.816, 0.746, 2.153], [3.274, 3.35, 3.814], [8.339, 5.919, 8.102], [7.188, 3.362, 7.811], [7.401, 4.369, 10.173], [10.155, 10.722, 3.38], [10.14, 9.002, 8.86], [7.693, 1.793, 10.433], [10.426, 6.509, 9.45], [9.367, 7.251, 5.668], [6.737, 10.473, 9.754], [10.637, 2.894, 2.804], [6.82, 6.318, 0.946], [4.815, 0.066, 4.727], [2.049, 2.422, 9.795], [3.107, 10.756, 9.823], [1.504, 5.588, 3.646], [0.695, 7.507, 6.967], [2.994, 7.262, 5.106], [4.838, 4.949, 10.403], [2.392, 5.025, 9.018], [5.132, 2.552, 9.229], [5.22, 2.624, 6.22], [0.143, 9.949, 0.227], [7.027, 7.604, 9.52], [4.863, 8.145, 0.936], [10.329, 1.615, 0.151], [2.405, 0.423, 1.373], [7.381, 6.346, 3.57], [2.258, 8.423, 0.95], [0.42, 6.905, 1.646], [5.435, 5.268, 7.816], [7.953, 3.385, 3.174], [5.276, 5.276, 5.247], [5.516, 0.124, 7.587], [1.808, 4.468, 1.077], [2.51, 9.932, 6.497], [8.429, 0.774, 7.59], [5.041, 8.326, 6.701], [7.437, 0.835, 4.847], [9.908, 5.481, 3.754], [0.495, 8.148, 4.065], [1.956, 0.981, 4.119], [7.763, 4.61, 5.749], [4.095, 2.661, 1.204], [4.015, 6.364, 2.77], [7.859, 8.851, 7.266], [4.887, 10.745, 1.919], [5.584, 1.932, 3.325]], "Zr": [[6.045, 9.163, 8.396], [2.127, 7.515, 2.773], [3.093, 3.841, 10.709], [10.494, 1.464, 7.319], [8.551, 6.189, 10.429], [3.603, 1.429, 2.814]]}}, "run_times": ["melt and quench on the learned potential PET-MAD-S 1.6 (with VASP's single points, to correct its pressure), 6 runs (97 to 100 atoms): 3,718 to 4,695 s each on 4 vCPUs (Intel Xeon).", "r²SCAN+rVV10 relaxation in VASP, 6 runs (97 to 100 atoms): 408 to 2,100 s each on 16 vCPUs (AMD EPYC, Intel Xeon).", "r²SCAN response to a field in VASP, 4 runs (97 to 100 atoms): 1,719 to 3,006 s each on 16 vCPUs (AMD EPYC, Intel Xeon).", "r²SCAN+rVV10 force constants in VASP, 4 runs (97 to 100 atoms): 914 to 1,697 s each on 16 vCPUs (AMD EPYC, Intel Xeon).", "r²SCAN+rVV10 elastic constants in VASP, 6 runs (97 to 100 atoms): 1,038 to 2,237 s each on 16 vCPUs (AMD EPYC, Intel Xeon).", "HSE06 levels in VASP, 4 runs (97 to 100 atoms): 215 to 389 s each on 16 vCPUs (AMD EPYC, Intel Xeon).", "r²SCAN optical spectrum in VASP, 4 runs (97 to 100 atoms): 715 to 1,004 s each on 16 vCPUs (AMD EPYC, Intel Xeon)."]}